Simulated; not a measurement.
{"formula": "CrGeS3", "space_group": "P2_1/m", "property": "lattice thermal conductivity", "of": {"temperature_K": 300}, "method": {"name": "the phonons' Boltzmann equation with three-phonon, four-phonon and isotope scattering but none by spins, and wave-like tunnelling between branches, on forces from r²SCAN+rVV10", "program": "The DFT code, phono3py 4.13 and FourPhonon 1.3, with our own scripts for the force constants", "known_error": "In our test of r²SCAN+rVV10 near 300 K on 14 crystals of layers or chains, and none of molecules, it was typically a factor of 1.4 from the measured value, and mostly too high. None of those was a metal or a magnet, or held hydrogen."}, "notes": ["The crystal is taken as perfectly ordered, and any mixing of its elements on one kind of site, as in a solid solution, would usually lower the conductivity, and greatly if their masses differ widely.", "The conductivity is a mean over directions, for the perfect lattice as it is at 0 K, whether or not that survives to this temperature.", "The force constants were fitted to the forces in 70 randomly displaced supercells, without the long-range forces of Born charges, for which the crystal's gap in r²SCAN+rVV10 is too narrow.", "Across weak bonds the value is the least sure: in three layered crystals, other random supercells moved it by 11 to 24%, and the ratio of the best direction to the worst by up to 37%.", "The forces are those of the antiferromagnetic state that was calculated, at 0 K. Heat that the spins carry is left out, and so is their scattering of phonons. That scattering would lower the lattice's part, above all where the spins are disordered. In our test at 300 K, MnF₂, MnO and MnTe, and NiO and Fe₂O₃ with a U, came out at 0.7 to 1.4 times their measured conductivities, but Cr₂O₃ at 3.4 times.", "The strongest bonds set the cubic forces' share, which says little of a loosely held atom.", "The carriers' medians are weighted by the heat that each mode carries, and that of the free path needn't be the product of the other two. These medians follow whichever modes still carry the heat, so more scattering can raise them.", "The carriers' speed along a direction is only its part that way, and the figures that name no direction are of the mean.", "Branches are counted from the lowest at each wavevector.", "The phonons' mesh has 945 wavevectors, and a listed mode's share of the heat is that of all its equivalent wavevectors together. The modes nearest Γ also stand for the longer waves that the mesh misses, so their shares, and those of the lowest frequencies, depend on the mesh.", "Tunnelling between branches is in the conductivity, and is left out of the shares of the heat and of the medians.", "The grains' walls are taken to scatter every phonon. The values by axis within one grain include tunnelling.", "An element's sites are numbered in the order in which the structure lists them.", "The heat capacity and the diffusivity too are the vibrations' alone.", "Wavevectors q are in the reciprocal axes of the conventional cell.", "The remaining notes are on the crystal's structure and ground state.", "r²SCAN+rVV10 can choose the wrong magnetic order, or give one to a crystal that really has none."], "caution": "The crystal's structure or ground state is in some doubt; see the notes after the results.", "values": {"conductivity_W_per_m_K": 8.3, "conductivity_by_axis_W_per_m_K": {"a": 9.6, "b": 14, "c": 1.4}, "isotopically_pure_conductivity_W_per_m_K": 8.5, "conductivity_in_100_nm_grains_W_per_m_K": 5.4, "conductivity_by_axis_within_one_100_nm_grain_W_per_m_K": {"a": 5.8, "b": 9.7, "c": 0.58}, "frequency_below_which_heat_is_carried_in_100_nm_grains_cm-1": {"50%": 84, "90%": 173}, "percent_of_heat_by_the_lowest_three_branches_in_100_nm_grains": 50, "lattice_thermal_diffusivity_mm2_per_s": 4.2, "isochoric_heat_capacity_MJ_per_m3_K": 1.98, "heat_carriers": {"median_free_path_nm": 41, "median_speed_km_per_s": 3.0, "median_lifetime_ps": 12, "percent_of_heat_capacity_that_carries_half_the_heat": 1.7}, "heat_carriers_along_the_best_direction": {"median_speed_km_per_s": 2.6, "median_lifetime_ps": 8.8, "percent_of_heat_capacity_that_carries_half_the_heat": 2.1}, "heat_carriers_along_the_worst_direction": {"median_speed_km_per_s": 1.7, "median_lifetime_ps": 51, "percent_of_heat_capacity_that_carries_half_the_heat": 0.05}, "frequency_below_which_heat_is_carried_cm-1": {"50%": 71, "90%": 151}, "percent_of_heat_by_frequency_cm-1": {"0 to 20": 6, "20 to 40": 21, "40 to 60": 18, "60 to 80": 14, "80 to 100": 12, "100 to 120": 9, "120 to 140": 6, "140 to 160": 6, "160 to 180": 2, "180 to 200": 2, "over 200": 4}, "percent_of_heat_by_branch": {"1": 17, "2": 23, "3": 21, "4": 14, "5": 5, "6": 2, "7 to 30": 18}, "modes_that_carry_the_most_heat": [{"branch": 3, "at": "q = (0, 1/15, 1/7)", "equivalent_wavevectors": 4, "frequency_cm-1": 40, "speed_km_per_s": 5.7, "lifetime_ps": 43, "percent_of_heat": 2.7}, {"branch": 3, "at": "q = (0, 1/15, 0)", "equivalent_wavevectors": 2, "frequency_cm-1": 38, "speed_km_per_s": 5.9, "lifetime_ps": 49, "percent_of_heat": 2.1}, {"branch": 3, "at": "q = (0, 0, 1/7)", "equivalent_wavevectors": 2, "frequency_cm-1": 18, "speed_km_per_s": 3.1, "lifetime_ps": 140, "percent_of_heat": 1.4}, {"branch": 3, "at": "q = (0, 1/15, 2/7)", "equivalent_wavevectors": 4, "frequency_cm-1": 42, "speed_km_per_s": 5.0, "lifetime_ps": 32, "percent_of_heat": 1.2}, {"branch": 3, "at": "q = (1/9, 0, 0)", "equivalent_wavevectors": 2, "frequency_cm-1": 39, "speed_km_per_s": 6.4, "lifetime_ps": 25, "percent_of_heat": 1.2}, {"branch": 2, "at": "q = (0, 1/15, 1/7)", "equivalent_wavevectors": 4, "frequency_cm-1": 26, "speed_km_per_s": 3.5, "lifetime_ps": 48, "percent_of_heat": 1.2}, {"branch": 3, "at": "q = (1/9, 0, −1/7)", "equivalent_wavevectors": 2, "frequency_cm-1": 41, "speed_km_per_s": 6.2, "lifetime_ps": 30, "percent_of_heat": 1.1}, {"branch": 2, "at": "q = (1/9, 0, 0)", "equivalent_wavevectors": 2, "frequency_cm-1": 23, "speed_km_per_s": 3.8, "lifetime_ps": 66, "percent_of_heat": 1.1}], "heat_capacity_weighted_anharmonic_linewidth_percent_of_frequency": 0.88, "cubic_forces_at_classical_thermal_displacements_percent_of_harmonic": 17, "four_phonon_percent_of_heat_carrying_phonons_scattering": 13, "tunnelling_percent_of_conductivity": 1}, "structure": {"cell": {"a": 6.154, "b": 3.502, "c": 8.703, "beta": 91.22}, "sites": [["Cr", "2e", 0.0748, 0.25, 0.1621], ["Ge", "2e", 0.4291, 0.25, 0.7968], ["S", "2e", 0.081, 0.25, 0.6901], ["S", "2e", 0.3929, 0.25, 0.3286], ["S", "2e", 0.7599, 0.25, 0.99]], "relaxed_in": "r²SCAN+rVV10", "starting_structure": "a calculated one from the Alexandria database"}, "ground_state": {"method": "r²SCAN+rVV10", "program": "dft", "energy_above_hull_meV_per_atom": 46, "magnetic_order": "antiferromagnetic"}, "notes_on_the_results": {"notes": ["The conductivity would be 18% higher without four-phonon scattering, and 6% lower in the relaxation-time approximation.", "Our own correction for the longest sound waves, which phono3py's mesh samples poorly, gives 9% of the conductivity.", "By the fitted force constants, the lowest optical mode at Γ is 44 cm⁻¹, moving the atoms mostly along b, with 67% of its kinetic energy on Ge and 27% on S (18% on S2); and the lowest mode of the waves that double the cell, at q = (0, 0, 1/2), is 20 cm⁻¹, moving the atoms mostly along b, with 43% of its kinetic energy on S (15% on S3 and 15% on S1), 33% on Ge and 24% on Cr. Under 40 cm⁻¹ the fit can be off by tens of cm⁻¹, and can hide a weak instability. A mode can be low because its atoms are heavy, so these shares needn't show which atom is held most loosely.", "A separate calculation of its harmonic spectrum, by frozen waves, found no imaginary mode at its own wavevectors.", "The remaining notes are on the crystal's structure and ground state.", "Another structure of this formula, one built by analogy with a form of CrGeTe₃, in space group R-3, lies 17 meV per atom below the crystal.", "Against the structure on which the magnetic orders were first compared, the lowest one's relaxation strains the crystal by up to 1.3% and shifts atoms by up to 0.08 Å.", "Calculated moments can open a gap as narrow as this crystal's in one that is really a metal, as r²SCAN's do in TaSe₂, though a real gap may also be wider."]}, "run_times": {"this_property": ["Drawing of randomly displaced supercells: 2 s on 4 vCPUs (AMD EPYC).", "r²SCAN+rVV10 single point, 74 runs (spin-polarised): from 43 s (60 atoms, 24 k-points) to 6.8 min (100 atoms, 16 k-points) on 16 vCPUs, summing to 3.4 h.", "phono3py and FourPhonon, phonon Boltzmann transport with three-phonon scattering and randomly sampled four-phonon processes, after a fit of force constants to given forces (10 atoms, 945 three-phonon q-points): 7.5 min on 16 vCPUs (AMD EPYC).", "Together these used 56 vCPU-hours."]}}